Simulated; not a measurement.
{"fragment": "F", "formula": "F", "covered_by": "F*, 24 in the cell, or 17.7 a nm²", "face": "Mo₃Si(110)", "about": "Part of a network of reactions for the thermal atomic layer deposition of Mo3Si on itself. The slab was cut from the crystal at rev-vdW-DF2's lattice (a = 4.891 Å), and is 6.7 Å thick, with its lowest 44% of atoms held and Si outermost. In rev-vdW-DF2 it had the lowest surface energy of 15 endings of 5 low-index faces that aren't polar, each in its smallest cell, at chemical potentials midway between those of the film's equilibria with its two neighbouring solids. In rev-vdW-DF2's tests of this slab with Cl, CO and an adatom, a finer k-mesh than the energies' moved an energy of adsorption by up to 0.008 eV (0.5%), a wider cell (where the site was the same) by 0.005 eV (0.3%), and more held layers by 0.05 eV (3.1%), where the percentages are of those energies' mean size.", "method": "Plane-wave PAW DFT in our DFT code. rev-vdW-DF2 made the structures and vibrations, from starts that learned potentials proposed, and r²SCAN+rVV10, optB88-vdW and RPBE are single points on those structures. optB88-vdW is close kin to rev-vdW-DF2, so their agreement shows little. RPBE has no dispersion, so it binds large fragments too weakly, to the slab and to each other. A star marks what is adsorbed. Energies are electronic, with no zero-point energy unless they say so. PET-MAD ran with D3 dispersion. The slab is Mo48Si24, with its lowest 32 atoms held, in a cell of 1.35 nm² by 22.5 Å, with a dipole correction. Its k-mesh is 2×2 shifted for structures and 3×3 shifted for energies, which are extrapolated from a Gaussian smearing of 0.2 eV. Each energy had a search for lower electronic states. rev-vdW-DF2's also tested for a magnet, and the other methods have spin only where it found one. In a bond or a structure the slab's atoms are marked (s) and the layer's (l), and z is from the slab's highest atom under the layer alone. Atoms count as bonded within 1.22 times the sum of their covalent radii plus 0.1 Å, and hollows of different stacking aren't told apart. Wavenumbers are with the slab held still, so by the reduced mass the stretch of a bond to one of its atoms is too low, by up to about half where that atom is much the lighter. The layer is held still too, so the stretch of a heavy atom's bond to one of its light atoms can be several times too low. The layer's copies are spectators, and whatever the equation names is added to them. Every structure has that same count, which stay whole on the slab but are arranged anew, and its energy is taken against the layer alone, as its own search arranged it, which needn't be the lowest way. What is added can squeeze the spectators into the rest of a small cell, which can cost more than on a wide face at this coverage. Only a metal atom that is added, bare or in a complex, may bond to spectators, and not if one of its ligands is their like. Any other bond to one counts as another species, and so as another step. Whether such a layer would form, or last at a process's temperature, isn't tested here.", "the_layer_alone_in_rev-vdW-DF2": {"copies_by_their_bonds": {"F to 1 Mo and 1 Si": 16, "F to 1 Si": 8}, "it_rebuilds_the_face": "It moves atoms of the slab by up to about 0.9 Å."}, "known_errors": ["Against 9 binding energies of H, O and small molecules on Ru, Rh and Ir, derived from measurements, the mean absolute error was 0.33 eV (29% of the mean size) in rev-vdW-DF2, 0.49 (43%) in r²SCAN+rVV10, 0.33 (29%) in optB88-vdW and 0.29 (25%) in RPBE. In rev-vdW-DF2, all of them were too strong. RPBE's error is mostly that of NH₃ and two alkanes, which it binds too weakly or not at all. In rev-vdW-DF2, 7 differences between them of over 0.2 eV (0.61 on average) were 25% off, and 100% had the right sign. So rev-vdW-DF2 missed our pass mark (0.2 eV and 25%, with differences under 50% off and 85% right in sign). Trends between faces are barely tested. No measured case had a halogen, a precursor or a large ligand, or was on Mo or a compound.", "That check is of clean faces. Among spectators only two values were checked, water's binding among O on Ru and CO's barrier to burning among O on Rh (with 0.44 of a layer, against the measured 0.5), and the mean absolute error was 0.18 eV (20% of the mean size) in rev-vdW-DF2, 0.33 (37%) in r²SCAN+rVV10, 0.18 (21%) in optB88-vdW and 0.27 (30%) in RPBE. These are too few for a pass.", "A lower arrangement may exist. A fragment that is no step's reactant has seldom had such a start.", "Of 161 random states and tops on covered faces, a search twice as long from another seed found one lower by over 0.1 eV for 29 (18%), by 1.12 eV at most, and only a higher one for 25. It found one for 1 of the 2 that had none.", "In 14 random cases with no spin in the narrower cells, VASP's r²SCAN+rVV10 gave the saddles' heights over their two ends within 0.008 eV of this program's on average (1.0% of their mean size), and 0.04 eV at worst."], "search": "The learned potential PET-MAD relaxed 116 starts, and then 64 changes to the lowest. Some were set aside, as one of the slab's atoms left its site (80 starts). Another learned potential relaxed the lowest again. DFT relaxed 5 of the proposed structures.", "reaction": "F(g) → F*", "its_energy_eV": {"covered": {"rev-vdW-DF2": -3.8, "r²SCAN+rVV10": -3.76, "optB88-vdW": -3.95, "RPBE": -3.24, "range": "0.71 eV, 19% of their mean size (0.19 eV without RPBE)", "signs": "agree"}, "clean": {"rev-vdW-DF2": -5.09, "r²SCAN+rVV10": -4.92, "optB88-vdW": -5.08, "RPBE": -4.7}}, "rise_from_the_clean_face_eV": {"rev-vdW-DF2": 1.3, "r²SCAN+rVV10": 1.16, "optB88-vdW": 1.13, "RPBE": 1.45, "range": "0.32 eV, 25% of their mean size (0.17 eV without RPBE)", "signs": "agree"}, "in_rev-vdW-DF2": {"bonded": "F to 1 Mo and 1 Si", "bonded_on_the_clean_face": "F to 1 Si", "bonds_to_the_slab_Å": {"F1–Si(s)": [1.71], "F1–Mo(s)": [2.18]}, "bader_charge_e": -0.81, "work_function_eV": {"the_layer_alone": 6.38, "with_it": 6.51}, "wavenumbers_cm-1": "263 370 511", "to_the_nearest_spectators_Å": ["F1–F(l) 2.30", "F1–F(l) 2.39", "F1–F(l) 2.51"], "structure_Å": "F1 0.00 0.00 0.61; Mo(s) -1.02 0.49 -1.25; Si(s) 1.57 0.24 -0.01; F(l) 1.80 -1.41 0.29; F(l) -2.07 1.20 0.50; F(l) 2.29 0.74 1.33"}, "notes_on_the_results": {"doubts": ["F*, with the layer, moves an atom of the slab by about 1.58 Å, so it doesn't simply lie on the face as that was cut."]}, "run_times": ["a search for a fragment's layers with the learned potential PET-MAD (104 atoms): 5,550 s on 16 vCPUs (AMD EPYC).", "anneals by molecular dynamics, and relaxations with a learned potential, and not DFT (96 atoms): 98 s on one shared H100.", "relaxations with a learned potential, and not DFT, 2 runs (96 to 97 atoms): 2 s each on one shared H100.", "rev-vdW-DF2 relaxation of a slab in our DFT code, 10 runs (96 to 97 atoms): 85 to 252 s each on 16 vCPUs (AMD EPYC, Intel Xeon).", "rev-vdW-DF2 single point on a slab in our DFT code, with a search for lower electronic states, 3 runs (96 to 97 atoms): 34 to 711 s each on 16 vCPUs (AMD EPYC, Intel Xeon).", "a search for a fragment's poses with the learned potential PET-MAD (73 atoms): 41 s on 16 vCPUs (AMD EPYC).", "a search for a fragment's poses among spectators with the learned potential PET-MAD (97 atoms): 1,540 s on 16 vCPUs (Intel Xeon).", "r²SCAN+rVV10 single point on a slab in our DFT code, with a search for lower electronic states, 2 runs (96 to 97 atoms): 179 to 256 s each on 16 vCPUs (AMD EPYC).", "optB88-vdW single point on a slab in our DFT code, with a search for lower electronic states, 2 runs (96 to 97 atoms): 52 to 85 s each on 16 vCPUs (AMD EPYC).", "RPBE single point on a slab in our DFT code, with a search for lower electronic states, 2 runs (96 to 97 atoms): 40 to 71 s each on 16 vCPUs (AMD EPYC).", "rev-vdW-DF2 force constants of an adsorbate by finite differences in our DFT code (97 atoms): 86 s on 16 vCPUs (AMD EPYC)."]}